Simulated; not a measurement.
{"formula": "CaLaNi4", "space_group": "F-43m", "property": "phonon-limited electrical resistivity", "method": {"name": "An attempt at harmonic phonons and their coupling to the electrons by linear response in r²SCAN, without spin–orbit coupling, and then at the Boltzmann equation, whose result our own script scales to the converged plasma energy", "program": "dft"}, "notes": ["The DFT code relaxed the crystal again in r²SCAN, where its volume is the same. Linear response gave its harmonic phonons and their coupling to the electrons, on a mesh that stands for a supercell 12 Å wide. The electrons' smearing of 0.4 eV, with which the phonons were calculated, can hide a weak charge-density wave. For the sums over the Fermi surface, the phonons and their coupling were interpolated onto a much denser mesh."], "caution": "Some of these results are doubtful; see the notes after them.", "structure": {"cell": {"a": 7.208}, "sites": [["Ca", "4a", 0, 0, 0], ["La", "4c", 0.25, 0.25, 0.25], ["Ni", "16e", 0.6256, 0.6256, 0.6256]], "relaxed_in": "r²SCAN", "starting_structure": "a calculated one from the Open Quantum Materials Database"}, "values": {"resistivity_300K_microohm_cm": null}, "ground_state": {"method": "r²SCAN", "program": "dft", "energy_above_hull_meV_per_atom": 12, "magnetic_order": "none"}, "notes_on_the_results": {"notes": ["No value is given. Its Fermi surface has features that are too fine for the mesh. There were 3 runs, in which the phonons' mesh, the k-points and the Fermi surface's mesh stood for supercells of the following widths. At 12, 37 and 100 Å, the Fermi surface wasn't well resolved, and λ was 0.52. At 12, 37 and 150 Å, the same happened. At 12, 37 and 200 Å, the same happened. No larger mesh was tried, by our limits on a calculation's memory and time.", "The run's numbers follow all the same. They may be far off.", "By the Boltzmann equation, phonons give a perfect crystal 41.9 μΩ cm at 300 K.", "Carriers, in r²SCAN: a plasma energy of 3.26 eV, 1.28 states per eV per atom at the Fermi level, and a root mean square speed of 0.22 × 10⁶ m/s. The density of states is averaged over much less than 0.1 eV, and a mean over that range differs from it.", "Scattering: λ = 0.52, and λ_tr = 0.57 with each collision counted by how much it turns the current. Half of λ_tr comes from phonons under 17.3 meV. The lifetime, by Drude's formula, is 11.0 fs.", "In μΩ cm, the resistivity is 1207 λ_tr over the square of the plasma energy in eV, times 0.96 for how fully 300 K excites the phonons, and times 0.67 for the rest: the current favours the states that scatter least, and the bands change within kT of the Fermi level. With only the temperature and the phonons' excitation changed, as in Ziman's formula, it rises by 0.357% per K at 300 K, and falls to 7.00 μΩ cm at 77 K, where that formula errs high. Half of the resistivity at 77 K comes from phonons under 14.1 meV.", "The mean free path, weighted by the current, is 3.51 nm. A square wire 8 nm wide along an edge of the cubic cell would have 54.3 μΩ cm, if its walls scatter every electron diffusely. Wires in other directions may differ: in our two tests on cubic metals, they gave up to 7% more in NiAl, and about twice as much in ReO₃.", "By Drude's formula, the resistivity is scaled from the plasma energy on the Fermi surface's mesh to the converged one. The mean free path isn't scaled, and its change with the mesh isn't given. With an eighth of the points on the mesh for the Fermi surface, the resistivity comes out within 1%, and the wire's differs by under 1%. The density of states on the mesh for the Fermi surface is 16% above the converged one, so λ is probably about as much too high. The figure that is given for the states at the Fermi level is the converged one, and not the mesh's. These numbers are from the run at 12, 37 and 200 Å. At q = (0.5, 0.5, 0.5) in the reciprocal axes of the cell that is given, where a distortion would double the primitive cell, the phonons are merely interpolated, so an instability there could be missed.", "The Fermi level lies on a narrow peak, where the density of states is 70% above its mean over about 0.2 eV either way. The smeared phonons don't feel that peak, and scattering would wash it out, so λ may be too high. Spin fluctuations are left out, and if they are strong here they would add to the resistivity."], "on_the_method": {"known_error": "In our tests it gave 0.35 to 1.6 times the measured resistivities of 37 compounds, and typically 0.85 times. Those runs had passed the checks that this one failed."}}, "run_times": {"this_property": ["r²SCAN single point, 2 runs (6 atoms): 3 s (5×5×5 k-mesh) and 14 s (1,024 k-points) on 4 vCPUs (Intel Xeon).", "r²SCAN relaxation (6 atoms, 432 k-points, 3 steps): 11 s on 4 vCPUs (Intel Xeon).", "r²SCAN DFPT electron–phonon coupling with its ground state, Boltzmann resistivity and Eliashberg equations (6 atoms, 432 k-points, 16-point q-mesh, 8,192-point fine k- and q-mesh): 12 min on 16 vCPUs (AMD EPYC).", "r²SCAN DFPT electron–phonon coupling with its ground state, Boltzmann resistivity and Eliashberg equations, 2 runs (6 atoms, 432 k-points, 16-point q-mesh): 17 min (27,648-point fine k- and q-mesh) and 25 min (65,536-point fine k- and q-mesh) on 60 vCPUs (Intel Xeon).", "Together these used 45 vCPU-hours."]}}